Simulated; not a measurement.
{"formula": "AuSn", "space_group": "P6_3/mmc", "property": "dilute substitutional solute", "of": {"solute": "Ta"}, "method": {"name": "r²SCAN supercell, relaxed in a fixed cell and corrected for its strain", "program": "dft", "known_error": "In pure non-magnetic metals, plain r²SCAN missed 22 measured heats of solution by 0.13 eV on average and up to 0.5, 32 changes of volume by 0.6 Å³ and up to 3.8, with transition metals' the worst, and 18 bindings with a vacancy by 0.07 eV and up to 0.2, and all three heats at saturation were 0.3 to 0.7 eV too high; no compound was checked."}, "notes": ["One atom of Ta took the place of one of Au or Sn in a supercell of 48 atoms that repeats every 10.4 Å, and the atoms were relaxed in the fixed cell. Each of two unlike sites was calculated.", "No site between the atoms was calculated. Each relaxation kept its starting symmetry, so a lower form with less would have been missed. Zero-point motion and the entropy of vibrations are left out.", "The values leave out spin–orbit coupling."], "values": {"replaces": "Au", "heat_of_solution_from_its_element_eV": 1.17, "chemical_potential_of_the_replaced_atom_for_that_heat_from_its_element_eV": -0.21, "heat_of_solution_at_saturation_eV": 1.32, "change_of_volume_Å3_per_solute_atom": -0.8}, "structure": {"cell": {"a": 4.355, "c": 5.602}, "sites": [["Au", "2a", 0, 0, 0], ["Sn", "2c", "1/3", "2/3", 0.25]], "relaxed_in": "r²SCAN", "starting_structure": "a measured one from the Crystallography Open Database"}, "ground_state": {"method": "r²SCAN", "program": "dft", "energy_above_hull_meV_per_atom": 0, "magnetic_order": "none"}, "notes_on_the_results": {"notes": ["Its heat of solution on Au is 1.17 eV, counted from bcc Ta (space group Im-3m). That is for the growth of the host that favours the solute most, with a chemical potential, counted from the element at 0 K, of −0.21 eV for Au, in equilibrium with solid Au₂Sn₃ from our own calculations. It would be 1.86 eV on Sn, in the growth that favours each. At saturation the heat on Au is 1.32 eV, with chemical potentials, counted from the elements at 0 K, of −0.15 eV for Ta and −0.21 eV for Au, in equilibrium with solid Au₂Sn₃ from our own calculations and solid Ta₃Au₂ (structure by analogy). The higher that is, the less dissolves.", "Relaxing moves the nearest atoms: 2 Au by 0.08 Å inwards on average; 6 Sn by 0.01 Å inwards on average. By the cell's stress and the host's bulk modulus, each atom of Ta would shrink the crystal by 0.8 Å³, or 4% of a mean atom's volume. The Ta has next to no moment."]}, "run_times": {"this_property": ["Choice of a supercell: 3 s on 16 vCPUs (Intel Xeon).", "r²SCAN single point, 3 runs (4 atoms, 1,536 k-points): 12 to 15 s each on 4 vCPUs (AMD EPYC), summing to 41 s.", "r²SCAN single point, 4 runs (48 atoms): from 40 s (3×3×3 k-mesh, spin-polarised) to 93 s (128 k-points) on 16 vCPUs, summing to 4.9 min.", "r²SCAN relaxation in a fixed cell, 4 runs (48 atoms, 3×3×3 k-mesh): from 26 s to 3.5 min (both of those: 4 steps) on 16 vCPUs, summing to 5.4 min.", "Together these used 2.8 vCPU-hours.", "Its runs, timed or not, include those on the perfect crystal, but not any shared ones behind its elements' energies and its competing phases."]}}